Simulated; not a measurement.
{"formula": "KPu2F8", "space_group": "C2/m", "property": "electric field gradients and quadrupole couplings", "method": {"name": "r²SCAN+U (U = 1 eV on Pu)", "program": "dft", "known_error": "In our tests on 74 crystals, none a known magnet or with a U, 83 quadrupole couplings lay typically 10% from the measured ones, but small ones can be far off, and in four salts with nearly degenerate d orbitals Fe's Mössbauer splittings were mostly 1.6 to 3 times too large."}, "notes": ["The gradients are for atoms at rest. Vzz is the tensor's principal value of largest size. A coupling is the size of eQVzz/h, for the isotope's tabulated quadrupole moment Q (Stone, IAEA, INDC(NDS)-0833, 2021). A site's number counts its element's sites in the structure's order.", "Spin–orbit coupling is left out, which can move the gradients at and beside Pu. In our tests it moved some heavy elements' by next to nothing, and Bi's in Bi₂Se₃ by over half.", "The remaining notes are on the crystal's structure and ground state.", "r²SCAN+U can choose the wrong magnetic order, or give one to a crystal that really has none."], "caution": "Some of these results are doubtful; see the notes after them.", "structure": {"cell": {"a": 7.112, "b": 10.832, "c": 4.388, "beta": 100.28}, "sites": [["K", "2a", 0, 0, 0], ["Pu", "4h", 0, 0.3229, 0.5], ["F", "4g", 0, 0.2564, 0], ["F", "4i", 0.3878, 0, 0.2304], ["F", "8j", 0.192, 0.1452, 0.5784]], "relaxed_in": "r²SCAN+U (U = 1 eV on Pu)", "starting_structure": "a calculated one from the Alexandria database"}, "values": {"sites": {"K": {"Vzz_1e21_V_per_m2": 0.67, "asymmetry": 0.28, "Vzz_axis": "at 70° to its shortest bond (to F)", "isotope": "39K", "quadrupole_coupling_size_MHz": 0.976, "highest_NQR_line_MHz": 0.495}, "Pu": {"Vzz_1e21_V_per_m2": null}, "F1": {"Vzz_1e21_V_per_m2": 5.13, "asymmetry": 0.23}, "F2": {"Vzz_1e21_V_per_m2": -3.19, "asymmetry": 0.83}, "F3": {"Vzz_1e21_V_per_m2": 3.79, "asymmetry": 0.78}}}, "ground_state": {"method": "r²SCAN+U", "program": "dft", "energy_above_hull_meV_per_atom": 14, "magnetic_order": "ferromagnetic", "kind_of_order_is_decided_in_this_method": false}, "notes_on_the_results": {"notes": ["In 10²¹ V/m², Vzz comes out as +19.5 (asymmetry 0.81) at Pu. That isn't given as a value, since the f shell may be partly filled, and this calculation can't be relied on for which of its orbitals are filled.", "At F1, F2 and F3, a coarser mesh of k-points may change the gradient by up to a quarter, or by 0.04 × 10²¹ V/m² where it is small.", "The gradients are those of the magnetic state, whose order, uneven filling of the orbitals or slight distortion can give a site a gradient or an asymmetry that the structure's symmetry forbids. Where it makes a site's atoms differ, the largest is given. Vzz runs from −3.19 to −2.81 at F2 and from +3.51 to +3.79 at F3. An NQR line leaves out the hyperfine field of that order, which would split it.", "Where the asymmetry is near 1, Vzz's sign and axis say little.", "The remaining notes are on the crystal's structure and ground state.", "The ground state's moments on plutonium are the spins alone, without the orbital moments that spin–orbit coupling brings. The real moments on plutonium, and their order, may be quite different, or they may vanish.", "The magnetic order is undecided, since the lowest states are too close to rank with confidence.", "An order of the f orbitals shifts atoms by up to 0.04 Å, which is averaged out in the structure that is given.", "The electrons with a U may settle in several states, and this is the lowest that a search found in this cell.", "The ground state's Fermi level lies about 0.1 eV above a gap of about 1.5 eV, with 1 electron between them for every 11 atoms, and less than 0.1 eV below a gap of about 0.7 eV, with 1 hole between them for every 11 atoms.", "The crystal comes out as a metal with its U, which suits insulators: a U favours moments, and an order of charges or orbitals that would open a gap can be missed."]}, "run_times": {"this_property": ["r²SCAN+U single point with electric field gradients, 2 runs (11 atoms, spin-polarised): 56 s (540 k-points) and 2.3 min (1,296 k-points) on 16 vCPUs (AMD EPYC)."]}}